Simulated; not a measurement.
{"film": "amorphous Ge₂As₃Se₅", "guest": "Sc", "charge": "+1", "method": "Plane-wave PAW DFT in our DFT code, at Γ, in fixed periodic cells with one added atom of the guest. Many starts were proposed by a learned potential, and r²SCAN found every structure here, with a cutoff of 330 eV, coarse grids and a held total spin. Energies are single points at those structures, with a free spin and the program's search for lower electronic states, in r²SCAN, r²SCAN+rVV10 and PBEsol at 570 eV, and in HSE06 and DD-PBE0 at 510 eV. (The cutoffs are smooth, and the program's warnings quote their upper ends, 10% higher.) Another method may prefer another site, spin or path than r²SCAN's. DD-PBE0 is PBE0 with 1/ε∞ of exact exchange, here 0.14. A full shell with a wide gap was tested for a magnetic state only in r²SCAN. There is no spin–orbit coupling, and no thermal or zero-point term. A cell's highest filled and lowest empty Kohn–Sham levels are given where they lie at the guest, shifted for its images, which can put them outside the gap.", "cells": "The film is modelled by 6 periodic cells, with no surface, which were chosen from 10 for a low energy and a wide gap. First a learned NEP potential quenched them from the melt at a median rate of about 0.5 K/ps under 0.3 GPa, and the learned PET-MAD-S 1.6 annealed those. r²SCAN, in an earlier build of our DFT code, then aged each by keeping whichever of over 100 local disturbances lowered it, and r²SCAN+rVV10 relaxed it to zero stress. This record uses 2 of them.", "check_against_measurements": "This film and charge haven't been checked. In the method's main check, which it missed, singly charged ions' barriers in SiO₂ and As₂Se₃ were about a quarter too low. Six looser comparisons were from 56% too low to 31% too high, and four disputed or doubtful measurements were missed by factors of 2 to 9.", "known_errors": "Cells' barriers scatter by a median 21% of their mean. A missed chain leaves a barrier too high, and a missed site too low. Searched twice as hard from another seed, 11 barriers under 2.8 eV moved by a mean of 7% (37% at worst). Higher ones are usually too high: 11 moved by a mean of 12% (39% at worst), mostly downwards. The RPA, at r²SCAN's structures, differed from 113 full shells' barriers by a mean of 4%, and VASP's r²SCAN from 14 barriers by 1%. In cells four times as large, 9 barriers at charge +1 moved by a mean of 1.4%, and 3 other saddles weren't found again. Real films have rarer and deeper traps, and other defects, than a few small cells do.", "film_alone": {"atoms_in_a_cell": {"As": 30, "Ge": 20, "Se": 50}, "density_g_per_cm3": 4.48, "r²SCAN_permittivity_at_Γ_as_a_median_of_three_cells": {"static": 9.21, "optical": 6.99}, "gap_at_Γ_eV": {"r²SCAN": 1.32, "r²SCAN+rVV10": 1.31, "PBEsol": 1.06, "HSE06": 1.78, "DD-PBE0": 1.85}, "flaws_summed_over_these_cells": {"As with 4 bonds": 1, "Ge with 3 bonds": 2, "Ge with 2 bonds": 2, "Se with 3 bonds": 3, "Se with 1 bonds": 2}}, "definitions": "A cell's barrier is the highest top on the lowest chain of hops found that takes the guest from its lowest site to a site at least 10 Å away, and counts from the lowest site. The search, in r²SCAN, pulled the guest from the low sites in many directions, ran elastic bands between some of them, converged the saddles that mattered, and relaxed to both sides of each. The other methods were run only at the first site and r²SCAN's one or two highest tops, so they can miss their own highest. It's that atom's own barrier, with no field and no other defect. The charge is the whole cell's, and the barrier has no correction for its images. The film's strain energy is that of its atoms as they stand, with the guest taken away, over the untouched film. Its lasting change compares the last site with the first, each emptied and relaxed. Two of the film's atoms count as bonded up to 0.33 Å over their covalent radii's sum, unless both are Si, Ge, B or P and they share two or more N, O or C neighbours. A bond is listed as broken or made only if their distance also changes by over 0.5 Å, and a metal's contacts with metals, Si or Ge aren't listed.", "this_charge's_mean_energy_over_the_stablest_at_mid-gap_eV": {"r²SCAN": 0.0, "HSE06": 0.0}, "mean_barrier_eV": {"r²SCAN": 2.21, "r²SCAN+rVV10": 2.19, "PBEsol": 1.73, "HSE06": 2.26, "DD-PBE0": 2.12}, "methods_spread_percent_of_r²SCAN's": 24, "methods_agree_on_the_cells'_order": true, "rates": {"about": "log₁₀ of the rate a second of such a move, from each method's mean barrier, with an assumed prefactor of 10¹³ a second, no field, and the film and the charge unchanged. An error of 0.2 eV is 1.5 powers of ten at 400 °C.", "100 °C": {"r²SCAN": -16.8, "r²SCAN+rVV10": -16.6, "PBEsol": -10.4, "HSE06": -17.5, "DD-PBE0": -15.6, "r²SCAN's_slowest_and_fastest_cells": [-23.8, -9.9]}, "400 °C": {"r²SCAN": -3.5, "r²SCAN+rVV10": -3.4, "PBEsol": 0.0, "HSE06": -3.9, "DD-PBE0": -2.9, "r²SCAN's_slowest_and_fastest_cells": [-7.4, 0.3]}}, "by_cell": {"cell 1": {"search": "150 pulls and 11 bands met 108 sites and 9 converged saddles, in 11,694 force calls, of which the last 4,552 gained little or nothing.", "barrier_eV": {"r²SCAN": 1.69, "r²SCAN+rVV10": 1.67, "PBEsol": 1.33, "HSE06": 1.83, "DD-PBE0": 1.68}, "r²SCAN": {"lowest_site": {"film's_bonds_changed": {"broken": {"As–Se": 2}, "made": {"As–Se": 1}}, "neighbours_Å": "Se 2.62, Se 2.64, Se 2.74, Se 2.85, Se 2.90, Se 3.05", "guest's_Bader_charge_e": 1.77, "cell's_moment_μB": 0, "film's_strain_energy_eV": 2.04, "atoms_within_3.6_Å_of_the_guest_xyz": "Se 2.18 1.23 0.76; Se -1.54 2.00 0.77; Se -1.36 0.48 -2.33; Se -1.10 -2.62 -0.27; Se -0.72 -0.29 2.80; Se 1.55 -1.26 -2.31; Ge 1.16 1.26 2.83; As -1.50 2.81 -1.43"}, "highest_top": {"distance_from_the_lowest_site_Å": 7.8, "film's_bonds_changed_since_then": {"broken": {"As–Se": 1, "Ge–Se": 1}, "made": {"As–Se": 2, "Ge–Se": 1}}, "neighbours_Å": "Se 2.59, Se 2.60, Se 2.63, Se 2.97, Se 3.02, Se 3.18", "guest's_Bader_charge_e": 1.78, "cell's_moment_μB": 0, "film's_strain_energy_eV": 2.56, "atoms_within_3.6_Å_of_the_guest_xyz": "Se 2.56 -0.40 0.04; Se -2.52 0.63 0.13; Se -0.11 -1.67 -2.03; Se 0.45 0.71 2.85; Se 0.45 2.98 0.26; Se -0.95 -2.78 1.22; Ge -2.97 -1.59 0.78; As 1.54 1.20 -2.92"}, "hops": [{"top_eV": 0.79, "top_is": "the highest point of a pull or a band, as no saddle converged", "neighbours_at_the_top_Å": "Se 2.52, Se 2.57, Se 2.66, Se 2.87, Se 3.07, Ge 3.08, Se 3.12, As 3.14", "next_site_eV": 0.25, "neighbours_there_Å": "Se 2.56, Se 2.62, Se 2.72, Se 2.79, Se 2.90, As 3.02, As 3.19", "guest_moves_Å": 2.0, "film's_largest_move_Å": 2.0, "lesser_sites_passed": 1}, {"top_eV": 0.68, "top_is": "the highest point of a pull or a band, as no saddle converged", "neighbours_at_the_top_Å": "Se 2.50, Se 2.52, Se 2.71, As 2.95, Se 3.14, As 3.18", "next_site_eV": 0.08, "neighbours_there_Å": "Se 2.53, Se 2.56, Se 2.70, Se 2.78, As 2.90, As 3.24", "guest_moves_Å": 2.8, "film's_largest_move_Å": 1.6, "lesser_sites_passed": 1}, {"top_eV": 1.22, "neighbours_at_the_top_Å": "Se 2.53, Se 2.60, Se 2.74, Se 2.79", "next_site_eV": 0.76, "neighbours_there_Å": "Se 2.54, Se 2.71, Se 2.86, Ge 2.92, Se 2.97, Se 3.02, Se 3.02", "guest_moves_Å": 3.8, "film's_largest_move_Å": 0.9, "lesser_sites_passed": 2}, {"top_eV": 1.45, "neighbours_at_the_top_Å": "Se 2.56, Se 2.64, Se 2.67, As 2.77, Se 2.81, Se 3.33", "next_site_eV": 0.59, "neighbours_there_Å": "Se 2.60, Se 2.67, As 2.73, Se 2.73, Se 2.78, Se 2.79", "guest_moves_Å": 3.5, "film's_largest_move_Å": 1.5, "lesser_sites_passed": 2}, {"top_eV": 1.69, "neighbours_at_the_top_Å": "Se 2.59, Se 2.60, Se 2.63, Se 2.97, Se 3.02, Se 3.18", "next_site_eV": 0.98, "neighbours_there_Å": "Se 2.61, Se 2.62, Se 2.66, Se 2.83, Se 2.85, Ge 3.17, Se 3.26", "guest_moves_Å": 2.8, "film's_largest_move_Å": 0.6}, {"top_eV": 1.41, "top_is": "the highest point of a pull or a band, as no saddle converged", "neighbours_at_the_top_Å": "Se 2.55, Se 2.63, Se 2.67, Se 2.71, As 3.16, Se 3.50", "next_site_eV": 0.83, "neighbours_there_Å": "Se 2.56, Se 2.57, Se 2.63, Se 2.80, Se 2.81, As 3.08, As 3.36", "guest_moves_Å": 2.9, "film's_largest_move_Å": 0.8, "lesser_sites_passed": 1}], "film's_bonds_changed_at_the_end": {"broken": {"As–Se": 2, "Ge–Se": 1}, "made": {"As–Se": 2, "Ge–Se": 1}}, "lasting_change_in_the_film_eV": 0.39}}, "cell 2": {"search": "6 paths that a learned potential proposed, 115 pulls (26 of them drawing together atoms of the film that had lost a bond) and 1 bands met 123 sites and 27 converged saddles, in 10,680 force calls, of which the last 3,992 gained little or nothing.", "barrier_eV": {"r²SCAN": 2.72, "r²SCAN+rVV10": 2.72, "PBEsol": 2.14, "HSE06": 2.68, "DD-PBE0": 2.56}, "r²SCAN": {"lowest_site": {"film's_bonds_changed": {"broken": {"As–Se": 3, "Ge–Se": 1, "Se–Se": 1}, "made": {"As–Se": 3, "Ge–Se": 1}}, "neighbours_Å": "Se 2.62, Se 2.75, Se 2.76, Se 2.76, Se 2.83, Se 2.83", "guest's_Bader_charge_e": 1.8, "cell's_moment_μB": 0, "film's_strain_energy_eV": 2.15, "atoms_within_3.6_Å_of_the_guest_xyz": "Se 1.03 2.39 0.24; Se 1.48 -1.02 -2.08; Se 1.64 -1.55 1.59; Se -1.59 -2.24 -0.30; Se -1.51 0.25 2.37; Se -1.42 1.22 -2.12; Ge -0.28 -0.43 -3.45; As 0.44 2.84 -1.98; As 0.16 -3.43 0.85"}, "highest_top": {"distance_from_the_lowest_site_Å": 7.2, "film's_bonds_changed_since_then": {"broken": {"As–Se": 4, "Ge–Se": 2}, "made": {"As–Se": 3, "As–Ge": 1, "Ge–Se": 1, "Se–Se": 1}}, "neighbours_Å": "Se 2.48, As 2.65, Se 2.65, Se 2.74, Se 3.07, Se 3.36, Se 3.44", "guest's_Bader_charge_e": 1.73, "cell's_moment_μB": 0, "film's_strain_energy_eV": 2.81, "atoms_within_3.6_Å_of_the_guest_xyz": "Se 2.12 1.25 -0.28; As 0.48 -0.43 2.57; Se -2.19 -1.01 -1.10; Se 1.17 -2.47 -0.20; Se -0.55 2.89 -0.89; Se -1.87 -1.48 2.36; Se 0.69 0.32 -3.35; As -1.16 -3.18 -0.72"}, "hops": [{"top_eV": 2.42, "neighbours_at_the_top_Å": "Se 2.48, Se 2.54, Se 2.71, Se 2.73, Se 2.91", "next_site_eV": 1.55, "neighbours_there_Å": "Se 2.48, Se 2.54, Se 2.68, Se 2.73, Se 2.98", "guest_moves_Å": 2.4, "film's_largest_move_Å": 3.5, "lesser_sites_passed": 3}, {"top_eV": 2.03, "neighbours_at_the_top_Å": "Se 2.47, Se 2.53, Se 2.70, Se 2.72, Se 2.95", "next_site_eV": 1.54, "neighbours_there_Å": "Se 2.48, Se 2.69, Se 2.92, As 2.93, Se 2.96, Se 3.15, As 3.16", "guest_moves_Å": 2.6, "film's_largest_move_Å": 3.9, "lesser_sites_passed": 4}, {"top_eV": 2.32, "neighbours_at_the_top_Å": "Se 2.51, Se 2.59, Se 2.71, Se 2.86, Ge 2.88, Se 2.91, As 3.11", "next_site_eV": 1.52, "neighbours_there_Å": "Se 2.58, Se 2.74, Se 2.77, Se 2.78, Se 2.87, As 2.94, Ge 3.00, Se 3.11", "guest_moves_Å": 1.1, "film's_largest_move_Å": 3.2, "lesser_sites_passed": 2}, {"top_eV": 2.03, "neighbours_at_the_top_Å": "Se 2.56, Se 2.63, Se 2.65, Se 2.69, Ge 3.04, As 3.13", "next_site_eV": 1.63, "neighbours_there_Å": "Se 2.58, Se 2.64, Se 2.72, Se 2.73, As 2.83, Se 3.07", "guest_moves_Å": 2.9, "film's_largest_move_Å": 1.4, "lesser_sites_passed": 2}, {"top_eV": 2.72, "neighbours_at_the_top_Å": "Se 2.48, As 2.65, Se 2.65, Se 2.74, Se 3.07, Se 3.36, Se 3.44", "next_site_eV": 1.23, "neighbours_there_Å": "Se 2.46, Se 2.83, Se 2.84, Se 2.84, Se 2.85, Ge 2.86, As 2.86", "guest_moves_Å": 4.8, "film's_largest_move_Å": 2.1, "lesser_sites_passed": 4}, {"top_eV": 2.47, "neighbours_at_the_top_Å": "Se 2.62, Se 2.62, Se 2.67, As 2.69, Se 2.72, Ge 2.86", "next_site_eV": 1.67, "neighbours_there_Å": "Se 2.60, Se 2.67, Se 2.78, As 2.79, Se 2.87, Ge 2.87, Ge 3.06", "guest_moves_Å": 2.4, "film's_largest_move_Å": 1.7, "lesser_sites_passed": 3}], "film's_bonds_changed_at_the_end": {"broken": {"As–Se": 3, "Ge–Se": 2}, "made": {"As–Se": 3, "Ge–Se": 1, "Se–Se": 1}}, "lasting_change_in_the_film_eV": -1.62}}}, "doubts": ["Some of these results are doubtful; see the notes after them."], "notes_on_the_results": {"doubts": ["At the lowest site in cell 1, the guest binds to or undoes a flaw of the cell's own (As with 4 bonds, Se with 1 bonds), which may hold some of the charge, and may be rarer in a real film.", "In cell 1 the guest leaves the film damaged, so a lower way probably exists, which may be a collective one.", "At the lowest site in cell 2, the guest binds to or undoes a flaw of the cell's own (Ge with 3 bonds, Se with 1 bonds, Se with 3 bonds), which may hold some of the charge, and may be rarer in a real film."]}, "run_times": ["further relaxations at one charge, in r²SCAN at the searches' cutoff, in our DFT code, 2 runs (101 atoms): 178 to 197 s each on one H100.", "a stretch of the search for hops, in r²SCAN at the searches' cutoff, in our DFT code, 3 runs (101 atoms): 415 to 1,429 s each on one H100.", "bands that could complete a lower chain, in r²SCAN at the searches' cutoff, in our DFT code (101 atoms): 39 s on one H100.", "single points in r²SCAN, with the search for lower states, in our DFT code, 8 runs (100 to 101 atoms): 387 to 1,874 s each on 8 vCPUs (AMD EPYC 9755).", "single points in r²SCAN, then r²SCAN+rVV10, then PBEsol, with the search for lower states, in our DFT code, 4 runs (101 atoms): 571 to 848 s each on 8 vCPUs (AMD EPYC 9755).", "single points in HSE06, then DD-PBE0, with the search for lower states, in our DFT code, 4 runs (101 atoms): 47 to 61 s each on one H100.", "relaxations of the film with the guest taken out, in r²SCAN at the searches' cutoff, in our DFT code, 2 runs (100 atoms): 1,415 to 1,453 s each on 4 vCPUs (AMD EPYC 9755).", "searches for saddles and their ends with a learned potential, and not DFT, 2 runs (101 atoms): 563 to 581 s each on one shared H100.", "saddles from proposed paths, in r²SCAN at the searches' cutoff, in our DFT code (101 atoms): 345 s on one H100."]}